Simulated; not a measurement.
{"formula": "Li2SrNpCl8", "space_group": "P2/m", "property": "band gap", "method": {"name": "HSE06, without phonons or spin–orbit coupling", "program": "dft", "known_error": "We have no test on such magnets, and in our tests on four magnetic dioxides of actinides HSE06 missed the measured gap by 0.3 eV on average."}, "notes": ["The least direct gap is taken within one spin.", "Spin–orbit coupling, which is left out, splits a partly filled f shell, and may change this gap markedly.", "Coordinates of k are in the reciprocal axes of the conventional cell.", "The remaining notes are on the crystal's structure and ground state.", "A partly filled 5f shell has several states in r²SCAN, and a calculation can end in one that is up to 0.1 eV per atom above the lowest, with another gap and another ranking of the magnetic orders.", "The ground state's moments on neptunium are the spins alone, without the orbital moments that spin–orbit coupling brings. The real moments on neptunium, and their order, may be quite different, or they may vanish.", "r²SCAN puts the filled 5f levels of neptunium too high and the empty ones too low, so the real gap may be much wider than r²SCAN's, as it was by 1.5 to 2 eV in our tests of three dioxides.", "r²SCAN+rVV10 can choose the wrong magnetic order, or give one to a crystal that really has none."], "caution": "The crystal's structure or ground state is in some doubt; see the notes after the results.", "structure": {"cell": {"a": 6.049, "b": 8.504, "c": 6.15, "beta": 92.91}, "sites": [["Li", "2i", 0, 0.2005, 0], ["Sr", "1g", 0.5, 0, 0.5], ["Np", "1h", 0.5, 0.5, 0.5], ["Cl", "2m", 0.2143, 0, 0.843], ["Cl", "2n", 0.2417, 0.5, 0.8163], ["Cl", "4o", 0.2573, 0.2717, 0.319]], "relaxed_in": "r²SCAN+rVV10", "starting_structure": "a calculated one from the Alexandria database"}, "values": {"band_gap_eV": 3.4, "gap_type": "indirect, but nearly direct", "valence_top_at": "zone-boundary point k = (0.5, 0, 0)", "conduction_bottom_at": "zone-boundary point k = (0, 0.5, 0.5)", "least_direct_gap_eV": 3.43, "least_direct_gap_at": "zone-boundary point k = (0.5, 0, 0)", "band_gap_with_spin_orbit_eV": null}, "ground_state": {"method": "r²SCAN+rVV10", "program": "dft", "energy_above_hull_meV_per_atom": 60, "band_gap_eV": 1.7, "band_gap_with_spin_orbit_eV": 1.51, "magnetic_order": "ferromagnetic", "kind_of_order_is_decided_in_this_method": false}, "notes_on_the_results": {"notes": ["Both edges belong to the majority spin.", "HSE06 with spin–orbit coupling isn't set up here for magnets. The change that the coupling makes in r²SCAN+rVV10 would leave a gap of 3.21 eV, but what it does to this partly filled shell there needn't hold in HSE06.", "The remaining notes are on the crystal's structure and ground state.", "The magnetic order is undecided, since the lowest states are too close to rank with confidence."]}, "run_times": {"this_property": ["HSE06 single point with band energies, 2 runs (12 atoms, 24 k-points, bands at 4 k-points, spin-polarised): 2.1 to 4.4 min each on 16 vCPUs (Intel Xeon).", "PBEsol+U single point, 2 runs (12 atoms, 8 k-points, spin-polarised): 13 to 63 s each on 4 vCPUs (Intel Xeon).", "PBEsol+U search for the lowest filling of the orbitals (12 atoms, 8 k-points, spin-polarised, light settings): 2.6 min on 4 vCPUs (Intel Xeon).", "Together these used 2.0 vCPU-hours."]}}